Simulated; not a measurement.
{"formula": "Ni4AlGe3", "space_group": "Cm", "property": "Bader charges", "method": {"name": "r²SCAN, with Bader's analysis of the density", "program": "our DFT code", "known_error": "In our tests on over 100 crystals, our DFT code's and VASP's mean charges of an element differed by 0.01 e in the median, and by about 0.3 e at most, in perchlorates, where our DFT code's match a calculation with all the electrons."}, "notes": ["Sites are numbered by element in the order of the structure's list, and are given only where an element's atoms differ by 0.05 e or more.", "A Bader charge is not an oxidation state: in a salt it's usually smaller, and in an alloy it also counts how the atoms share the space.", "Our own script averages the atoms' charges, and gives any maximum of the density on a bond between two like atoms of a non-metal or metalloid to those atoms.", "Electrons between the atoms, as in an electride, count as an atom's unless the density has a maximum there."], "structure": {"cell": {"a": 11.551, "b": 3.847, "c": 4.839, "beta": 102.06}, "sites": [["Ni", "2a", 0, 0, 0], ["Ni", "2a", 0.0015, 0, 0.5015], ["Ni", "2a", 0.2052, 0, 0.3347], ["Ni", "2a", 0.7913, 0, 0.6722], ["Al", "2a", 0.4224, 0, 0.6981], ["Ge", "2a", 0.1858, 0, 0.8296], ["Ge", "2a", 0.5668, 0, 0.2904], ["Ge", "2a", 0.8147, 0, 0.1807]], "relaxed_in": "r²SCAN", "starting_structure": "a calculated one, made by putting other elements into a structure from the Materials Project or the Crystallography Open Database and relaxing it with the learned potential PET-OMat"}, "values": {"mean_charges_e": {"Ni": -0.54, "Al": 1.87, "Ge": 0.1}, "charges_of_unlike_sites_e": {"Ni1": -0.57, "Ni2": -0.73, "Ni3": -0.25, "Ni4": -0.62, "Ge1": 0.12, "Ge2": 0.04, "Ge3": 0.14}, "mean_basin_volumes_Å3": {"Ni": 13.1, "Al": 6.7, "Ge": 15.4}}, "ground_state": {"method": "r²SCAN", "program": "our DFT code", "energy_above_hull_meV_per_atom": 51, "magnetic_order": "none"}, "run_times": {"this_property": ["Our DFT code, r²SCAN single point with Bader charges (8 atoms, 972 k-points): 30 s on 16 vCPUs (AMD EPYC)."]}}